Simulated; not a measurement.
{"series": "Ions by the loss of Br from SiF₄₋ₙBrₙ, in the gas", "what_changes": "the number of F ligands that Br replaces, n", "about": "These values are gathered from the members' own records, and the series may have further members that aren't given here. A pair of members is compared in the methods that have both. The methods disagree on it if two put it in opposite orders, each by more than any stated margin, and it's otherwise too close to tell if one is within that margin. Signs are counted likewise. A percentage is null where the mean size is within the margin. Agreement between methods doesn't show that they're right.", "quantities": [{"quantity": "the threshold at 0 K of dissociative attachment, with the electron on what is lost, in eV", "methods_and_checks": ["A threshold is the least energy that an electron has to bring for the parts at rest, with no barrier or resonance calculated, and a negative one means that the step gives out energy. Single points in PySCF, in a triple-zeta basis with diffuse functions (quadruple zeta for CCSD(T)), on ωB97X-D3(BJ) structures, with a shared spin–orbit shift and, unless the value is vertical, zero-point energy. A member may never have been made. Each ion has the lowest form that any start reached. Other isomers weren't searched for, and may lie lower. Thresholds of attachment aren't checked against measurements."], "members": [{"member": "e⁻ + SiF3Br → SiF3 + Br⁻", "ωB97M-V": 1.02, "PBE0-D3(BJ)": 0.9, "r²SCAN-D4": 0.85, "B2GP-PLYP-D3(BJ)": 0.94, "CCSD(T)": 0.99}, {"member": "e⁻ + SiF2Br2 → SiF2Br + Br⁻", "ωB97M-V": 0.85, "PBE0-D3(BJ)": 0.74, "r²SCAN-D4": 0.68, "B2GP-PLYP-D3(BJ)": 0.79, "CCSD(T)": 0.83}, {"member": "e⁻ + SiFBr3 → SiFBr2 + Br⁻", "ωB97M-V": 0.69, "PBE0-D3(BJ)": 0.58, "r²SCAN-D4": 0.51, "B2GP-PLYP-D3(BJ)": 0.64, "CCSD(T)": 0.66}, {"member": "e⁻ + SiBr4 → SiBr3 + Br⁻", "ωB97M-V": 0.52, "PBE0-D3(BJ)": 0.42, "r²SCAN-D4": 0.32, "B2GP-PLYP-D3(BJ)": 0.48, "CCSD(T)": 0.48}], "agreement": {"margin": 0.05, "all methods": {"on_each_member's_sign": {"agree": 4, "disagree": 0}, "on_each_pair's_order": {"agree": 6, "disagree": 0}}, "PBE0-D3(BJ) against ωB97M-V": {"on_each_member's_sign": {"agree": 4, "disagree": 0}, "on_each_pair's_order": {"agree": 6, "disagree": 0}, "mean_difference": -0.11, "mean_absolute_difference_as_percent_of_the_mean_size": 14.3, "mean_absolute_difference_in_changes_between_members_as_percent_of_their_mean_size": 3.6}, "r²SCAN-D4 against ωB97M-V": {"on_each_member's_sign": {"agree": 4, "disagree": 0}, "on_each_pair's_order": {"agree": 6, "disagree": 0}, "mean_difference": -0.18, "mean_absolute_difference_as_percent_of_the_mean_size": 23.4, "mean_absolute_difference_in_changes_between_members_as_percent_of_their_mean_size": 6.0}, "B2GP-PLYP-D3(BJ) against ωB97M-V": {"on_each_member's_sign": {"agree": 4, "disagree": 0}, "on_each_pair's_order": {"agree": 6, "disagree": 0}, "mean_difference": -0.0575, "mean_absolute_difference_as_percent_of_the_mean_size": 7.5, "mean_absolute_difference_in_changes_between_members_as_percent_of_their_mean_size": 7.8}, "CCSD(T) against ωB97M-V": {"on_each_member's_sign": {"agree": 4, "disagree": 0}, "on_each_pair's_order": {"agree": 6, "disagree": 0}, "mean_difference": -0.03, "mean_absolute_difference_as_percent_of_the_mean_size": 3.9, "mean_absolute_difference_in_changes_between_members_as_percent_of_their_mean_size": 3.6}}}, {"quantity": "the threshold at 0 K of dissociative ionisation, in eV", "methods_and_checks": ["A threshold is the least energy that an electron has to bring for the parts at rest, with no barrier or resonance calculated, and a negative one means that the step gives out energy. Single points in PySCF, in a triple-zeta basis with diffuse functions (quadruple zeta for CCSD(T)), on ωB97X-D3(BJ) structures, with a shared spin–orbit shift and, unless the value is vertical, zero-point energy. A member may never have been made. Each ion has the lowest form that any start reached. Other isomers weren't searched for, and may lie lower. The check that follows covers only the members that are marked as within it. On 16 measured thresholds of dissociative ionisation (of halomethanes, three hydrides and three carbonyls), ωB97M-V is off by a mean of 0.25 eV (2.1%), which passes the limit of 3% that was set beforehand, as do its trends."], "members": [{"member": "e⁻ + SiF3Br → SiF3⁺ + Br + 2 e⁻", "ωB97M-V": 13.25, "PBE0-D3(BJ)": 13.4, "r²SCAN-D4": 13.42, "B2GP-PLYP-D3(BJ)": 13.28, "CCSD(T)": 13.32}, {"member": "e⁻ + SiF2Br2 → SiF2Br⁺ + Br + 2 e⁻", "ωB97M-V": 12.38, "PBE0-D3(BJ)": 12.5, "r²SCAN-D4": 12.53, "B2GP-PLYP-D3(BJ)": 12.39, "CCSD(T)": 12.44}, {"member": "e⁻ + SiFBr3 → SiFBr2⁺ + Br + 2 e⁻", "ωB97M-V": 11.75, "PBE0-D3(BJ)": 11.85, "r²SCAN-D4": 11.87, "B2GP-PLYP-D3(BJ)": 11.76, "CCSD(T)": 11.81}, {"member": "e⁻ + SiBr4 → SiBr3⁺ + Br + 2 e⁻", "ωB97M-V": 11.29, "PBE0-D3(BJ)": 11.36, "r²SCAN-D4": 11.36, "B2GP-PLYP-D3(BJ)": 11.28, "CCSD(T)": 11.32}], "agreement": {"margin": 0.05, "all methods": {"on_each_member's_sign": {"agree": 4, "disagree": 0}, "on_each_pair's_order": {"agree": 6, "disagree": 0}}, "PBE0-D3(BJ) against ωB97M-V": {"on_each_member's_sign": {"agree": 4, "disagree": 0}, "on_each_pair's_order": {"agree": 6, "disagree": 0}, "mean_difference": 0.11, "mean_absolute_difference_as_percent_of_the_mean_size": 0.9, "mean_absolute_difference_in_changes_between_members_as_percent_of_their_mean_size": 4.0}, "r²SCAN-D4 against ωB97M-V": {"on_each_member's_sign": {"agree": 4, "disagree": 0}, "on_each_pair's_order": {"agree": 6, "disagree": 0}, "mean_difference": 0.127, "mean_absolute_difference_as_percent_of_the_mean_size": 1.0, "mean_absolute_difference_in_changes_between_members_as_percent_of_their_mean_size": 5.1}, "B2GP-PLYP-D3(BJ) against ωB97M-V": {"on_each_member's_sign": {"agree": 4, "disagree": 0}, "on_each_pair's_order": {"agree": 6, "disagree": 0}, "mean_difference": 0.01, "mean_absolute_difference_as_percent_of_the_mean_size": 0.1, "mean_absolute_difference_in_changes_between_members_as_percent_of_their_mean_size": 1.8}, "CCSD(T) against ωB97M-V": {"on_each_member's_sign": {"agree": 4, "disagree": 0}, "on_each_pair's_order": {"agree": 6, "disagree": 0}, "mean_difference": 0.055, "mean_absolute_difference_as_percent_of_the_mean_size": 0.5, "mean_absolute_difference_in_changes_between_members_as_percent_of_their_mean_size": 1.8}}}, {"quantity": "the threshold at 0 K of dissociative attachment, with the electron on what remains, in eV", "methods_and_checks": ["A threshold is the least energy that an electron has to bring for the parts at rest, with no barrier or resonance calculated, and a negative one means that the step gives out energy. Single points in PySCF, in a triple-zeta basis with diffuse functions (quadruple zeta for CCSD(T)), on ωB97X-D3(BJ) structures, with a shared spin–orbit shift and, unless the value is vertical, zero-point energy. A member may never have been made. Each ion has the lowest form that any start reached. Other isomers weren't searched for, and may lie lower. Thresholds of attachment aren't checked against measurements."], "members": [{"member": "e⁻ + SiF3Br → SiF3⁻ + Br", "ωB97M-V": 1.7, "PBE0-D3(BJ)": 1.87, "r²SCAN-D4": 2.02, "B2GP-PLYP-D3(BJ)": 1.86, "CCSD(T)": 1.86}, {"member": "e⁻ + SiF2Br2 → SiF2Br⁻ + Br", "ωB97M-V": 1.2, "PBE0-D3(BJ)": 1.36, "r²SCAN-D4": 1.48, "B2GP-PLYP-D3(BJ)": 1.35, "CCSD(T)": 1.33}, {"member": "e⁻ + SiFBr3 → SiFBr2⁻ + Br", "ωB97M-V": 0.84, "PBE0-D3(BJ)": 1.0, "r²SCAN-D4": 1.08, "B2GP-PLYP-D3(BJ)": 0.98, "CCSD(T)": 0.95}, {"member": "e⁻ + SiBr4 → SiBr3⁻ + Br", "ωB97M-V": 0.54, "PBE0-D3(BJ)": 0.69, "r²SCAN-D4": 0.75, "B2GP-PLYP-D3(BJ)": 0.67, "CCSD(T)": 0.62}], "agreement": {"margin": 0.05, "all methods": {"on_each_member's_sign": {"agree": 4, "disagree": 0}, "on_each_pair's_order": {"agree": 6, "disagree": 0}}, "PBE0-D3(BJ) against ωB97M-V": {"on_each_member's_sign": {"agree": 4, "disagree": 0}, "on_each_pair's_order": {"agree": 6, "disagree": 0}, "mean_difference": 0.16, "mean_absolute_difference_as_percent_of_the_mean_size": 15.0, "mean_absolute_difference_in_changes_between_members_as_percent_of_their_mean_size": 1.6}, "r²SCAN-D4 against ωB97M-V": {"on_each_member's_sign": {"agree": 4, "disagree": 0}, "on_each_pair's_order": {"agree": 6, "disagree": 0}, "mean_difference": 0.263, "mean_absolute_difference_as_percent_of_the_mean_size": 24.5, "mean_absolute_difference_in_changes_between_members_as_percent_of_their_mean_size": 9.6}, "B2GP-PLYP-D3(BJ) against ωB97M-V": {"on_each_member's_sign": {"agree": 4, "disagree": 0}, "on_each_pair's_order": {"agree": 6, "disagree": 0}, "mean_difference": 0.145, "mean_absolute_difference_as_percent_of_the_mean_size": 13.6, "mean_absolute_difference_in_changes_between_members_as_percent_of_their_mean_size": 2.6}, "CCSD(T) against ωB97M-V": {"on_each_member's_sign": {"agree": 4, "disagree": 0}, "on_each_pair's_order": {"agree": 6, "disagree": 0}, "mean_difference": 0.12, "mean_absolute_difference_as_percent_of_the_mean_size": 11.2, "mean_absolute_difference_in_changes_between_members_as_percent_of_their_mean_size": 6.8}}}]}